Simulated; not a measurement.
{"formula": "CdPtPuO6", "space_group": "P-31c", "property": "relaxed structure and formation energy", "method": {"name": "r²SCAN", "program": "dft", "known_error": "On compounds of Pa to Cm in our tests, with or without rVV10, it missed over 50 measured formation enthalpies by 0.07 to 0.08 eV per atom and 147 volumes by 2.2% on average."}, "notes": ["A learned potential took the relaxation's first steps, and DFT finished it. No distortion of lower symmetry was looked for, except any that an order of spins or orbitals brings, so the crystal may be unstable against one.", "The values with spin–orbit coupling rest on a further run, with no atom moved and the spins started along c. All the others leave it out. With Pa to Cm we haven't tested the coupling's effect on the formation energy against measurement, and it can differ much between functionals and between programs.", "The hull is built from a list of measured and predicted phases of these elements, in the same method. Most of those were relaxed by a learned potential and then loosely by DFT, which in a few left the potential's cell as it was.", "In our tests the cohesive energies of 22 transition metals missed by 0.4 eV per atom on average, and a compound carries its elements' errors in proportion.", "In our tests the cohesive energies of Th to Cm missed by up to 1 eV per atom.", "The density takes Pu's mass number as 244.", "The formation energy is relative to hcp Cd, fcc Pt, distorted δ-Pu (not its usual form, antiferromagnetic in r²SCAN, unlike the real metal) and O₂ molecules.", "Our list of phases has no other structure of this formula, so none was compared.", "A partly filled 5f shell has several states in r²SCAN, and a calculation can end in one that is up to 0.1 eV per atom above the lowest, with another gap and another ranking of the magnetic orders.", "The moments on plutonium are the spins alone, without the orbital moment, which opposes the spin and is usually as large or larger. The real moments on plutonium, and their order, may be quite different, or they may vanish.", "Plutonium has no stable isotope, so this crystal is radioactive.", "With spin–orbit coupling a gap in r²SCAN is usually too narrow, so it needn't be nearer the real one than the gap without.", "r²SCAN can choose the wrong magnetic order, or give one to a crystal that really has none."], "structure": {"cell": {"a": 5.288, "c": 9.832}, "sites": [["Cd", "2b", 0, 0, 0], ["Pt", "2c", "1/3", "2/3", 0.25], ["Pu", "2d", "2/3", "1/3", 0.25], ["O", "12i", 0.0105, 0.3565, 0.1367]], "relaxed_in": "r²SCAN", "before_relaxation": {"source": "a calculated one from the Alexandria database", "space_group": "P-31c", "cell": {"a": 5.329, "c": 10.054}, "sites": [["Cd", "2b", 0, 0, 0], ["Pt", "2c", "1/3", "2/3", 0.25], ["Pu", "2d", "2/3", "1/3", 0.25], ["O", "12i", 0.0071, 0.3556, 0.1374]]}}, "values": {"formation_energy_eV_per_atom": -1.64, "energy_above_hull_meV_per_atom": 84, "cohesive_energy_eV_per_atom": 4.64, "band_gap_eV": 0.74, "gap_is_direct": false, "least_direct_gap_eV": 0.81, "density_g_per_cm3": 9.03, "volume_Å3_per_atom": 13.23, "magnetic_order": "antiferromagnetic", "kind_of_order_is_decided_in_this_method": true, "net_moment_μB_per_formula_unit": 0.0, "formation_energy_with_spin_orbit_eV_per_atom": -1.695, "band_gap_with_spin_orbit_eV": 0.54, "dimensions_of_bonding": 3, "is_polar": false, "nearest_neighbours_Å": {"Pt–O": 2.01, "Pu–O": 2.08, "Cd–O": 2.29}, "neighbours": {"Cd": "6 O at 2.29 Å [CdO₆ octahedron]", "Pt": "6 O at 2.01 Å [PtO₆ octahedron, angles 85 to 92°]", "Pu": "6 O at 2.08 Å [PuO₆ octahedron, angles 82 to 94°]", "O": "1 Pt at 2.01 Å, 1 Pu at 2.08 Å and 1 Cd at 2.29 Å"}, "shortest_distances_of_other_pairs_Å": {"Pt–Pu": 3.05, "Cd–Pt": 3.92, "Cd–Pu": 3.92}, "lowest_mixture_of_other_formulas": [{"formula": "Cd2Pt3O8", "space_group": "R-3m", "share_of_atoms": 0.361, "formation_energy_eV_per_atom": -0.889, "structure_is_by_analogy": true}, {"formula": "PuO2", "space_group": "Fm-3m", "share_of_atoms": 0.333, "formation_energy_eV_per_atom": -3.581, "structure_is_from": "the Materials Project"}, {"formula": "Cd2PtO4", "space_group": "Pbam", "share_of_atoms": 0.194, "formation_energy_eV_per_atom": -1.059, "structure_is_from": "OQMD"}, {"formula": "O2", "space_group": "C2/m", "share_of_atoms": 0.111, "formation_energy_eV_per_atom": -0.028, "structure_is_from": "the Materials Project"}], "energy_above_that_mixture_meV_per_atom": 84}, "notes_on_the_results": {"notes": ["Through its 6 O, Cd shares corners with 6 Pt and 6 Pu. Through its 6 O, Pt shares edges with 3 Pu, and corners with 6 Cd. Through its 6 O, Pu shares edges with 3 Pt, and corners with 6 Cd.", "The band gap is indirect, from a point near k = (0.33, 0.33, 0.28) to a point near k = (0.29, 0, 0). The least direct gap lies at a point near k = (0.33, 0.33, 0.28). r²SCAN puts the filled 5f levels of plutonium too high and the empty ones too low, so the real gap may be much wider than r²SCAN's, as it was by 1.5 to 2 eV in our tests of three dioxides. Here k is in the reciprocal axes of the conventional cell.", "Spin–orbit coupling changes the gap by at most a third, and on average narrows the direct gaps by under a third of the least one, so the bands are taken not to be inverted by it.", "A run with spin–orbit coupling can settle in several states, so it was started both afresh and from the saved density of a run without the coupling. The fresh start was repeated, since it first lost the moments, and that repeat started from larger moments. The start from the density gives the values with the coupling, since it ended 88 meV per Pu atom below that repeat, which had a gap of 0.14 eV. A further start, from very small moments on Pu, ended no lower. These starts can't rule out a still lower state. Each run that read the density was on the DFT code, and its time includes a repeat of the run that saved it."]}, "run_times": {"relaxation_and_ground_state": ["The learned potential PET-OMat, first guess at the structure, which DFT may not use (18 atoms): 11 s on 4 vCPUs (Intel Xeon).", "r²SCAN single point, 7 runs (18 atoms): from 15 s (75 k-points, light settings) to 66 s (96 k-points, spin-polarised, light settings) on 4 vCPUs (Intel Xeon), summing to 5.7 min.", "r²SCAN single point, 14 runs (spin-polarised): from 25 s (18 atoms, 48 k-points) to 5.4 min (36 atoms, 48 k-points, light settings) on 16 vCPUs, summing to 24 min.", "r²SCAN relaxation (18 atoms, 196 k-points, spin-polarised, 5 steps): 78 s on 16 vCPUs (AMD EPYC).", "r²SCAN single point with band energies, 4 runs (18 atoms, 196 k-points, spin-polarised): from 63 s (bands at 12 k-points) to 1.8 min (bands at 74 k-points) on 16 vCPUs (Intel Xeon), summing to 5.2 min.", "r²SCAN single point with band energies, 2 runs (18 atoms, 75 k-points, bands at 12 k-points, spin-polarised): 1.8 to 2.0 min each on 4 vCPUs (Intel Xeon).", "r²SCAN+SOC single point with band energies, 7 runs (18 atoms, 75 k-points): from 2.9 min (bands at 12 k-points) to 16 min (with a search for the band edges over many further k-points) on 16 vCPUs (Intel Xeon), summing to 49 min.", "Together these used 22 vCPU-hours."]}}